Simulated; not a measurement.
{"formula": "Ba3CaSn2O6", "space_group": "P-3m1", "property": "dielectric response", "method": {"name": "r²SCAN perturbation theory, at 0 K", "program": "dft", "known_error": "In our tests against measurements, in r²SCAN, electronic permittivities of main-group and closed-shell compounds were typically 4% too high (65 crystals)."}, "notes": ["The indices and the reflectance, at normal incidence, hold well below the gap and above the vibrations, and the polarisability is by Clausius and Mossotti's relation. A single permittivity is a mean over directions, and the single index and the reflectance follow from the mean electronic permittivity. The principal indices are listed lowest first, and the birefringence is their spread.", "Tensors have x along a and y in the plane of a and b, and a Born tensor is that of the atom at its site's listed position, with a row for each direction of the field. An element's sites are numbered in the structure's order.", "The listed frequencies are harmonic, at Γ and transverse, with each degenerate set given once, and a negative one is imaginary. Stability away from Γ wasn't calculated.", "The values leave out spin–orbit coupling.", "The remaining notes are on the crystal's structure and ground state.", "The gap in r²SCAN is typically 20 to 30% too narrow, by our tests."], "caution": "Some of these results are doubtful; see the notes after them.", "structure": {"cell": {"a": 6.116, "c": 7.067}, "sites": [["Ba", "1a", 0, 0, 0], ["Ba", "2d", "1/3", "2/3", 0.3766], ["Ca", "1b", 0, 0, 0.5], ["Sn", "2d", "1/3", "2/3", 0.8531], ["O", "6i", 0.1731, 0.8269, 0.6963]], "relaxed_in": "r²SCAN", "starting_structure": "a calculated one from the Alexandria database"}, "values": {"static_permittivity": null, "electronic_permittivity": 4.52, "ionic_permittivity": null, "refractive_index": 2.13, "principal_refractive_indices": [2.09, 2.143, 2.143], "birefringence": 0.052, "reflectance_below_the_gap": 0.13, "electronic_polarisability_Å3_per_formula_unit": 29.5, "static_permittivity_tensor": null, "electronic_permittivity_tensor": [[4.59, 0, 0], [0, 4.59, 0], [0, 0, 4.37]], "born_charges_e": [{"site": "Ba1", "mean": 2.92, "tensor": [[2.9, 0, 0], [0, 2.9, 0], [0, 0, 2.97]]}, {"site": "Ba2", "mean": 2.5, "tensor": [[2.42, 0, 0], [0, 2.42, 0], [0, 0, 2.65]]}, {"site": "Ca", "mean": 2.86, "tensor": [[2.88, 0, 0], [0, 2.88, 0], [0, 0, 2.84]]}, {"site": "Sn", "mean": 1.69, "tensor": [[1.56, 0, 0], [0, 1.56, 0], [0, 0, 1.96]]}, {"site": "O", "mean": -2.36, "tensor": [[-2.57, 0.49, -0.68], [0.49, -2.0, 0.4], [-0.25, 0.14, -2.51]]}], "infrared_active_frequencies_cm-1": [48, 92, 99, 152, 155, 253, 268, 284, 302, 550, 628], "permittivity_that_each_adds": null, "other_optical_frequencies_cm-1": [-102, -57, 59, 104, 107, 145, 170, 282, 387, 548, 682], "highest_polar_longitudinal_frequency_cm-1": 670}, "ground_state": {"method": "r²SCAN", "program": "dft", "energy_above_hull_meV_per_atom": 0, "magnetic_order": "none"}, "notes_on_the_results": {"notes": ["The static permittivity is too unsure to count as a result. A vibration at Γ is imaginary, at 102i cm⁻¹, so in r²SCAN the crystal would distort, unless zero-point motion or heat holds it. The ions' response holds only at a minimum. Moving the atoms along the vibration at 102i cm⁻¹ would lower the space group to P-3. As calculated, the static permittivity would be 38.8 in the plane of a and b and 13.9 along c, with a mean of 30.5.", "The lowest optical vibration's kinetic energy is 100% O, and the highest one's 95% O.", "The structure's symmetry forbids piezoelectricity."]}, "run_times": {"this_property": ["r²SCAN DFPT Γ-point phonons, permittivity and Born charges with their ground state (12 atoms, 100 k-points, further k-points of its own for the field's response): 2.5 min on 4 vCPUs (Intel Xeon Platinum 8259CL)."]}}